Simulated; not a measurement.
{"formula": "Ti2FeCo3", "space_group": "P-3m1", "property": "magnetocrystalline anisotropy and orbital moments", "method": {"name": "r²SCAN with spin–orbit coupling, in the projected form, by second variation, summed by tetrahedra", "program": "dft", "known_error": "On 20 ferromagnetic metals in our tests, given their measured structures and orders, it had the measured easy direction for 16 and the anisotropy constant within a factor of two for 10, but another order can reverse its sign. r²SCAN has no unique form for spins that can tilt. On 60 random magnets with small cells, in the DFT code but with smearing, older PAW data and coarser k-meshes, the spin–orbit part in its multicollinear form, which we trust less, differed from the projected form's by a median of 21%, and had the other sign for 6. In the projected form, second variation came within 10% of self-consistent runs for 56 of the 58 of those that had both."}, "notes": ["The anisotropy field is 2K/M, the magnetic hardness is √(K/μ₀M²), and the bound on the energy product is for a coercivity as large as that field.", "The anisotropy is for 0 K, and includes the dipolar energy. We haven't tested the orbital moments against measurements.", "An element's sites are numbered as they come in the structure.", "The remaining notes are on the crystal's structure and ground state.", "r²SCAN puts the magnetic metals Cr, Fe and Co too low in energy beside many of their compounds, so one that has been made can seem unstable, most of all where that element is among its competing phases.", "r²SCAN can give a metal moments that are too large, or that the real one lacks, and can choose the wrong order."], "structure": {"cell": {"a": 4.156, "c": 5.078}, "sites": [["Ti", "2d", "1/3", "2/3", 0.3238], ["Fe", "1a", 0, 0, 0], ["Co", "1b", 0, 0, 0.5], ["Co", "2d", "1/3", "2/3", 0.8323]], "relaxed_in": "r²SCAN", "starting_structure": "a calculated one from the Alexandria database"}, "values": {"anisotropy_constant_MJ_per_m3": 0.17, "anisotropy_energy_meV_per_magnetic_atom": 0.021, "easy_axis": "c", "direction_is_clear_of_the_k_point_error": true, "anisotropy_field_T": 0.44, "magnetic_hardness_parameter": 0.47, "bound_on_the_energy_product_kJ_per_m3": 198, "spin_magnetisation_T": 1.01, "orbital_moments_μB": {"spins along c": {"Ti": -0.014, "Fe": 0.053, "Co1": 0.045, "Co2": 0.054}, "spins along a": {"Ti": -0.014, "Fe": 0.052, "Co1": 0.051, "Co2": 0.049}}}, "ground_state": {"method": "r²SCAN", "program": "dft", "energy_above_hull_meV_per_atom": 20, "magnetic_order": "ferromagnetic"}, "notes_on_the_results": {"notes": ["Spin–orbit coupling is added to the collinear state by second variation. In r²SCAN the spin moments within atomic spheres are Ti −0.27, Fe 3.21, Co1 1.53, Co2 1.57 μB. The magnetic atoms are taken to be those of Fe, Co1 and Co2.", "The easy axis is c. Spins at right angles to it, along a, cost 0.0207 meV per magnetic atom more, so K = 0.175 MJ/m³, to within about 0.004 from the k-points and how they are summed.", "In meV per magnetic atom, the energy along a less that along c is made of +0.0251 from spin–orbit coupling in second variation with smearing, +0.0000 from removing the smearing and −0.0044 from the dipolar fields between the atoms (without a sample's shape). Half the change in each element's spin–orbit energy is Ti +0.0040, Fe +0.0101, Co +0.0107. That splits what two elements cause together equally between them, and would add up to the first part if second order were exact.", "Orbital moments are means over a site's atoms, projected on orthogonalised (Löwdin) atomic orbitals, in second variation, and positive where parallel to the atom's spin.", "The dipolar part is summed over the spin density of the run without spin–orbit coupling. It leaves out each atom's field on itself, taking an atom to be all the points that lie nearest to it. With touching spheres as the atoms, it would be −0.0043 meV per magnetic atom, in place of −0.0044.", "In its projected form, r²SCAN sees the spin density only along the direction that is being tested, so a tilt of the spins away from that direction has no exchange field.", "The finest k-mesh has 3,888 points. The directions' energies are summed on it by tetrahedra, which have no smearing but converge more slowly with the k-mesh. The density, the spin and orbital moments and the elements' shares have a Gaussian smearing of 0.1 eV. The PAW data and the cutoff, of 561 eV, are the defaults of the DFT code."]}, "run_times": {"this_property": ["r²SCAN single point (6 atoms, 486 k-points, spin-polarised): 14 s on 4 vCPUs (Intel Xeon).", "NumPy and SciPy, dipolar sum over the spin density: 3 s on 4 vCPUs (Intel Xeon).", "r²SCAN single point with force-theorem magnetic anisotropy, continued from the converged state (6 atoms, 486 k-points, 3,888-point k-mesh for the non-self-consistent bands, spin-polarised): 3.0 min on 4 vCPUs (Intel Xeon).", "Together these used 13 vCPU-minutes."]}}